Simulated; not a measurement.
{"formula": "MgIn6Bi", "space_group": "C2/m", "property": "relaxed structure and formation energy", "method": {"name": "r²SCAN", "program": "dft", "known_error": "On alloys and other crystals with few anions or none in our tests, it missed measured formation enthalpies by 0.05 eV per atom and volumes by 1.5% on average. Its competing phases and elements may have used any of our builds. Put on one zero, their energies agreed within 0.13 meV per atom in nine of ten, but about one magnetic run in fifty ended in another state."}, "notes": ["The hull is built from a list of measured and predicted phases of these elements, in the same method. Most of those were relaxed by a learned potential and then loosely by DFT, which in a few left the potential's cell as it was.", "Without spin–orbit coupling, which lowers free atoms of Tl, Pb, Bi and Po, the cohesive energy is too high.", "The states at the Fermi level are averaged over about 0.1 eV.", "A label such as In1 counts that element's sites, in the structure's order.", "The formation energy is relative to hcp Mg, tetragonal In and rhombohedral Bi.", "Our list of phases has no other structure of this formula, so none was compared."], "structure": {"cell": {"a": 13.552, "b": 4.976, "c": 8.501, "beta": 126.78}, "sites": [["Mg", "2a", 0, 0, 0], ["In", "4i", 0.1157, 0, 0.4276], ["In", "4i", 0.2528, 0, 0.0975], ["In", "4i", 0.3557, 0, 0.8189], ["Bi", "2d", 0, 0.5, 0.5]], "relaxed_in": "r²SCAN", "before_relaxation": {"source": "a calculated one from the Alexandria database", "space_group": "P-1", "cell": {"a": 5.281, "b": 6.928, "c": 7.346, "alpha": 110.57, "beta": 91.23, "gamma": 111.09}, "sites": [["Mg", "1a", 0, 0, 0], ["In", "2i", 0.1404, 0.2901, 0.4845], ["In", "2i", 0.2631, 0.5277, 0.1379], ["In", "2i", 0.3811, 0.7635, 0.8235], ["Bi", "1f", 0.5, 0, 0.5]]}}, "values": {"formation_energy_eV_per_atom": 0.007, "energy_above_hull_meV_per_atom": 96, "cohesive_energy_eV_per_atom": 2.29, "band_gap_eV": 0.0, "states_at_fermi_level_per_eV_per_atom": 0.38, "unenhanced_sommerfeld_coefficient_mJ_per_K2_per_mol_of_atoms": 0.89, "density_g_per_cm3": 6.67, "volume_Å3_per_atom": 28.69, "magnetic_order": "none", "formation_energy_with_spin_orbit_eV_per_atom": 0.008, "band_gap_with_spin_orbit_eV": 0.0, "states_at_fermi_level_with_spin_orbit_per_eV_per_atom": 0.4, "dimensions_of_bonding": 3, "is_polar": false, "nearest_neighbours_Å": {"In–In": 2.95, "Mg–In": 2.96, "In–Bi": 3.03}, "neighbours": {"Mg": "8 In (4 at 2.96, 2 at 2.97 and 2 at 3.00 Å) [distorted cube]", "In1": "3 In (1 at 2.95 and 2 at 3.42 Å), 1 Mg at 2.97 Å and 2 Bi at 3.19 Å", "In2": "5 In (2 at 2.97, 2 at 3.18 and 1 at 3.39 Å), 1 Mg at 3.00 Å and 1 Bi at 3.03 Å", "In3": "7 In at 2.95 to 3.42 Å and 2 Mg at 2.96 Å", "Bi": "6 In (2 at 3.03 and 4 at 3.19 Å) [octahedron, angles 78 to 102°]"}, "lowest_mixture_of_other_formulas": [{"formula": "In", "space_group": "Cmce", "share_of_atoms": 0.708, "formation_energy_eV_per_atom": -0.019, "lies_below_the_elements_reference": true, "structure_is_by_analogy": true}, {"formula": "Mg3Bi2", "space_group": "Ia-3", "share_of_atoms": 0.208, "formation_energy_eV_per_atom": -0.324, "structure_is_from": "the Materials Project"}, {"formula": "InBi", "space_group": "F-43m", "share_of_atoms": 0.083, "formation_energy_eV_per_atom": -0.087, "structure_is_from": "the Materials Project"}], "energy_above_that_mixture_meV_per_atom": 96}, "notes_on_the_results": {"notes": ["DFT reaches this structure both by itself and after a learned potential has taken the relaxation's first steps. No distortion of lower symmetry was looked for, except any that an order of spins or orbitals brings, so the crystal may be unstable against one.", "The values with spin–orbit coupling rest on a further run, with no atom moved. All the others leave it out. The coupling's change in the states at the Fermi level is only rough, above all near a band's edge, since its tetrahedra aren't corrected for the bands' curvature.", "The crystal's relaxation began in space group P-1 with 8 atoms in the primitive cell, and ended within 0.03 Å of the higher symmetry of space group C2/m.", "The InBi in the mixture lies 63 meV per atom below a measured form, which is in space group P4/nmm (COD 9008957).", "No moments survive from a start with parallel spins."]}, "run_times": {"relaxation_and_ground_state": ["The learned potential PET-MAD, first guess at the structure, which DFT may not use (8 atoms): 12 s on 4 vCPUs (AMD EPYC).", "r²SCAN single point, 3 runs (8 atoms): from 34 s (48 k-points, spin-polarised) to 40 s (144 k-points, light settings) on 4 vCPUs (Intel Xeon), summing to 1.9 min.", "r²SCAN single point (8 atoms, 144 k-points, spin-polarised, light settings): 15 s on 16 vCPUs (Intel Xeon).", "r²SCAN relaxation, 5 runs (8 atoms): from 13 s (72 k-points, 7 steps) to 92 s (192 k-points, 19 steps) on 16 vCPUs, summing to 3.6 min.", "r²SCAN single point with band energies (8 atoms, 224 k-points, bands at 533 k-points): 24 s on 16 vCPUs (Intel Xeon).", "r²SCAN single point with density of states (8 atoms, 96 k-points, 768-point k-mesh for the density of states): 26 s on 16 vCPUs (Intel Xeon).", "r²SCAN+SOC single point with density of states (8 atoms, 96 k-points, 768-point k-mesh for the density of states): 91 s on 16 vCPUs (Intel Xeon).", "Together these used 1.8 vCPU-hours."]}}